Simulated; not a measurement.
{"formula": "TiC", "space_group": "Fm-3m", "property": "dilute substitutional solute", "of": {"solute": "Ge"}, "method": {"name": "r²SCAN supercell, relaxed in a fixed cell and corrected for its strain", "program": "dft", "known_error": "In pure non-magnetic metals, plain r²SCAN missed 22 measured heats of solution by 0.13 eV on average and up to 0.5, 32 changes of volume by 0.6 Å³ and up to 3.8, with transition metals' the worst, and 18 bindings with a vacancy by 0.07 eV and up to 0.2, and all three heats at saturation were 0.3 to 0.7 eV too high; no compound was checked."}, "notes": ["One atom of Ge took the place of one of C or Ti in a supercell of 72 atoms that repeats every 9.7 Å, and the atoms were relaxed in the fixed cell. Each of two unlike sites was calculated.", "No site between the atoms was calculated. Each relaxation kept its starting symmetry, so a lower form with less would have been missed. Zero-point motion and the entropy of vibrations are left out."], "caution": "Some of these results are doubtful; see the notes after them.", "structure": {"cell": {"a": 4.328}, "sites": [["Ti", "4a", 0, 0, 0], ["C", "4b", 0.5, 0.5, 0.5]], "relaxed_in": "r²SCAN", "starting_structure": "a measured one from the Crystallography Open Database"}, "values": {"replaces": "C", "heat_of_solution_from_its_element_eV": 2.68, "chemical_potential_of_the_replaced_atom_for_that_heat_from_its_element_eV": -0.93, "heat_of_solution_at_saturation_eV": 3.46, "change_of_volume_Å3_per_solute_atom": 12.5, "strongest_binding_with_a_neighbouring_vacancy_eV": 0.09, "that_vacancy_is_of": "C"}, "ground_state": {"method": "r²SCAN", "program": "dft", "energy_above_hull_meV_per_atom": 0, "magnetic_order": "none"}, "notes_on_the_results": {"notes": ["Its heat of solution on C is 2.68 eV, counted from Ge (space group Fd-3m). That is for the growth of the host that favours the solute most, with a chemical potential, counted from the element at 0 K, of −0.93 eV for C, in equilibrium with solid Ti₆C₅ from Alexandria. It would be 4.29 eV on Ti, in the growth that favours each. So those differences aren't site preferences. In a growth in which the host is poorest in C, the Ge prefers the site of C to that of Ti by 2.55 eV. In a growth in which the host is poorest in Ti, the Ge prefers the site of C to that of Ti by 0.68 eV. At saturation the heat on C is 3.46 eV, with chemical potentials, counted from the elements at 0 K, of −0.78 eV for Ge and −0.93 eV for C, in equilibrium with solid Ti₄GeC₃ from OQMD. That heat depends on how stable solid Ti₄GeC₃ really is, for which only a predicted structure was used. The higher that is, the less dissolves.", "Relaxing moves the nearest atoms: 6 Ti by 0.18 Å outwards on average. By the cell's stress and the host's bulk modulus, each atom of Ge would swell the crystal by 12.5 Å³, or 123% of a mean atom's volume. For the fixed cell's strain, 0.11 eV has been taken off its energy there. For so large a misfit, larger cells changed the heats by up to 0.2 eV in our tests. No moment was put on the solute.", "Its binding energy with a vacancy of C at 3.06 Å is 0.09 eV, so they attract. There the Ge, which is on C, moves 0.07 Å towards the empty site. That is counted from the solute and the vacancy in cells of their own, with every cell corrected for its strain. A lone vacancy takes −0.22 eV on C and 8.36 eV on Ti, in the growth for which the heat of solution is given.", "With a vacancy of Ti at 2.16 Å, the Ge moves over half way into the empty site, and the cell lies 7.08 eV under the two apart. That can part into other defects than those two, so it isn't counted as a binding, though it may be bound."]}, "run_times": {"this_property": ["Choice of a supercell: 4 s on 16 vCPUs (Intel Xeon).", "r²SCAN single point, 3 runs (2 atoms, 7,776 k-points): 40 to 48 s each on 4 vCPUs, summing to 2.3 min.", "r²SCAN single point, 12 runs: from 25 s (71 atoms, 3×3×3 k-mesh, spin-polarised) to 5.0 min (71 atoms, 6×6×6 k-mesh) on 16 vCPUs (AMD EPYC), summing to 20 min.", "r²SCAN relaxation in a fixed cell, 12 runs (3×3×3 k-mesh): from 16 s (72 atoms, 4 steps) to 2.7 min (71 atoms, 15 steps) on 16 vCPUs (AMD EPYC), summing to 9.2 min.", "Together these used 7.8 vCPU-hours.", "Its runs, timed or not, include those on the perfect crystal, but not any shared ones behind its elements' energies and its competing phases."]}}